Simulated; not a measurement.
{"formula": "NbV5Cr6", "space_group": "Immm", "property": "Bader charges", "method": {"name": "r²SCAN, with Bader's analysis of the density", "program": "our DFT code", "known_error": "In our tests on over 100 crystals, our DFT code's and VASP's mean charges of an element differed by 0.01 e in the median, and by about 0.3 e at most, in perchlorates, where our DFT code's match a calculation with all the electrons."}, "notes": ["A Bader charge is not an oxidation state: in a salt it's usually smaller, and in an alloy it also counts how the atoms share the space.", "Our own script averages the atoms' charges, and gives any maximum of the density on a bond between two like atoms of a non-metal or metalloid to those atoms.", "Electrons between the atoms, as in an electride, count as an atom's unless the density has a maximum there.", "The remaining notes are on the crystal's structure and ground state.", "r²SCAN puts the magnetic metals Cr, Fe and Co too low in energy beside many of their compounds, so one that has been made can seem unstable, most of all where that element is among its competing phases.", "r²SCAN can give a metal moments that are too large, or that the real one lacks, and can choose the wrong order."], "values": {"mean_charges_e": {"Nb": 0.18, "V": 0.47, "Cr": -0.42}, "mean_basin_volumes_Å3": {"Nb": 15.8, "V": 11.7, "Cr": 14.1}}, "structure": {"cell": {"a": 4.208, "b": 5.968, "c": 12.647}, "sites": [["Nb", "2a", 0, 0, 0], ["V", "2d", 0.5, 0, 0.5], ["V", "4i", 0, 0, 0.333], ["V", "4j", 0.5, 0, 0.1688], ["Cr", "4h", 0, 0.242, 0.5], ["Cr", "8l", 0, 0.2538, 0.1696]], "relaxed_in": "r²SCAN", "starting_structure": "a calculated one from the Alexandria database"}, "ground_state": {"method": "r²SCAN", "program": "our DFT code", "energy_above_hull_meV_per_atom": 80, "magnetic_order": "ferrimagnetic"}, "run_times": {"this_property": ["Our DFT code, r²SCAN single point with Bader charges (12 atoms, 540 k-points, spin-polarised): 56 s on 16 vCPUs (Intel Xeon)."]}}